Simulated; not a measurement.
{"formula": "Ni6OF11", "space_group": "P1", "property": "spontaneous polarisation and its reversal", "method": {"name": "r²SCAN+U (U = 2.4 eV on Ni), with a search for a non-polar structure from which the Berry phase could be followed, at 0 K", "program": "The DFT code, with our own scripts for that search", "known_error": "The error of these figures isn't known, since our tests against measurement counted no such run."}, "notes": ["Of six far references that were found, DFT was given only the two that a learned potential, PET-OMat, chose after relaxing each itself. No value here is the potential's.", "References were sought only in the cell of the crystal's magnetic order. An antipolar order that needs a larger cell wasn't tried, and could lie far lower, even below the crystal.", "The remaining notes are on the crystal's structure and ground state.", "In our tests on five chlorides and bromides, the gap in r²SCAN with a U was up to 1.5 eV too narrow. We have tested no fluoride, whose gap may be several eV too narrow.", "r²SCAN+U can choose the wrong magnetic order, or give one to a crystal that really has none."], "caution": "Some of these results are doubtful; see the notes after them.", "structure": {"cell": {"a": 4.657, "b": 5.569, "c": 7.704, "alpha": 86.16, "beta": 89.64, "gamma": 89.5}, "sites": [["Ni", "1a", 0, 0, 0], ["Ni", "1a", 0.0008, 0.6644, 0.3301], ["Ni", "1a", 0.0113, 0.326, 0.6612], ["Ni", "1a", 0.4919, 0.1667, 0.3393], ["Ni", "1a", 0.4949, 0.8405, 0.6634], ["Ni", "1a", 0.5042, 0.4976, 0.996], ["O", "1a", 0.305, 0.1289, 0.5644], ["F", "1a", 0.1958, 0.2989, 0.8976], ["F", "1a", 0.1996, 0.6302, 0.5628], ["F", "1a", 0.1984, 0.9633, 0.2309], ["F", "1a", 0.3047, 0.4647, 0.2286], ["F", "1a", 0.3044, 0.7972, 0.8977], ["F", "1a", 0.6942, 0.1989, 0.1045], ["F", "1a", 0.699, 0.5343, 0.7607], ["F", "1a", 0.7023, 0.8676, 0.4323], ["F", "1a", 0.8025, 0.0351, 0.7684], ["F", "1a", 0.805, 0.6996, 0.0975], ["F", "1a", 0.8046, 0.3672, 0.4321]], "relaxed_in": "r²SCAN+U (U = 2.4 eV on Ni)", "starting_structure": "a calculated one from the Materials Project"}, "values": {"spontaneous_polarisation_μC_per_cm2": null, "switching_barrier_upper_bound_meV_per_atom": null, "polar_well_depth_upper_bound_meV_per_atom": null, "ideal_switching_field_upper_bound_MV_per_cm": null}, "ground_state": {"method": "r²SCAN+U", "program": "dft", "energy_above_hull_meV_per_atom": 34, "magnetic_order": "antiferromagnetic"}, "notes_on_the_results": {"notes": ["No polarisation or barrier is given. The reference is a non-polar structure halfway to the reversed crystal, but the electrons' state and its Berry phase couldn't be followed smoothly to it. Each atom is taken straight to a nearby place of its kind in the reversed copy, so routes on which a group turns far, and most on which layers slide, aren't tried.", "Relaxed with its symmetry held, the reference has space group P-1, and came out 141 meV per atom above the crystal.", "With its own axes and origin, it has a = 5.142 Å, b = 5.58 Å, c = 7.469 Å, alpha = 82.44°, beta = 84.43° and gamma = 89.98°, with Ni at 2i (0.1846, 0.3137, 0.8306), Ni at 2i (0.2399, 0.843, 0.5273), Ni at 2i (0.2908, 0.9711, 0.1554), O at 1a (0, 0, 0), F at 1c (0, 0.5, 0), F at 2i (0.1183, 0.6908, 0.3185), F at 2i (0.1231, 0.1366, 0.357), F at 2i (0.3625, 0.5762, 0.6766), F at 2i (0.4148, 0.0812, 0.6692) and F at 2i (0.4782, 0.234, 0.9893).", "Another reference, in space group P-1, lies 232 meV per atom above the crystal. It gives no polarisation, since the electrons' state and its Berry phase couldn't be followed smoothly to it.", "The lowest reference did relax, but we give no depth for the polar well where a calculation on its route failed or is in doubt.", "The search went on to far references, which take a large shear, or a shift of over 1.2 Å for some atom or 0.56 Å as a root mean square. Their paths' values are printed only for comparison, since a real crystal may well not switch by so long a route.", "A far one, in space group P-1, lies 221 meV per atom above the crystal. Its unrelaxed path's barrier is 389 meV per atom, and it carries 52.6 μC/cm².", "A far one, in space group P-1, lies 305 meV per atom above the crystal. It gives no polarisation, since the electrons' state and its Berry phase couldn't be followed smoothly to it."]}, "run_times": {"this_property": ["r²SCAN+U relaxation, 9 runs (36 atoms, spin-polarised): from 20 s (24 k-points, 2 steps) to 1.8 min (24 k-points, 12 steps) on 16 vCPUs (AMD EPYC), summing to 6.9 min.", "r²SCAN+U single point, 4 runs (36 atoms, spin-polarised): from 40 s (84 k-points) to 77 s (108 k-points) on 16 vCPUs (AMD EPYC), summing to 3.6 min.", "r²SCAN+U single point with band energies, 8 runs (36 atoms, spin-polarised): from 60 s (108 k-points, bands at 44 k-points) to 2.2 min (84 k-points, bands at 186 k-points) on 16 vCPUs (AMD EPYC), summing to 11 min.", "r²SCAN+U single point with Berry-phase polarisation, 57 runs (36 atoms, 72 k-points, spin-polarised): 38 s to 5.7 min each on 16 vCPUs (AMD EPYC), summing to 1.9 h.", "The learned potential PET-OMat, screening of polarisation-switching paths (36 atoms, 6 paths): 43 s on 4 vCPUs (Intel Xeon).", "Together these used 35 vCPU-hours."]}}